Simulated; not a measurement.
{"formula": "Sr3GeO5", "space_group": "P4/ncc", "property": "relaxed structure and formation energy", "method": {"name": "r²SCAN", "program": "dft", "known_error": "On oxides and halides in our tests, it missed measured formation enthalpies by 0.07 eV per atom and volumes by 1% on average. Its competing phases and elements may have used any of our builds. Put on one zero, their energies agreed within 0.13 meV per atom in nine of ten, but about one magnetic run in fifty ended in another state."}, "notes": ["The hull is built from a list of measured and predicted phases of these elements, in the same method. Most of those were relaxed by a learned potential and then loosely by DFT, which in a few left the potential's cell as it was.", "A label such as Sr1 counts that element's sites, in the structure's order.", "The formation energy is relative to fcc Sr (ferromagnetic in r²SCAN, unlike the real metal; the moments lower that metal by about 8 meV per Sr atom), diamond Ge and O₂ molecules.", "The relaxed crystal is itself among the listed phases, one from the Materials Project.", "The gap in r²SCAN is typically 20 to 30% too narrow, by our tests."], "caution": "Some of these results are doubtful; see the notes after them.", "structure": {"origin_choice": 2, "cell": {"a": 7.073, "c": 11.117}, "sites": [["Sr", "4c", 0.25, 0.25, -0.0114], ["Sr", "8f", 0.0559, 0.9441, 0.25], ["Ge", "4b", 0.75, 0.25, 0], ["O", "4c", 0.25, 0.25, 0.2079], ["O", "16g", 0.163, 0.5755, 0.4023]], "relaxed_in": "r²SCAN", "before_relaxation": {"source": "a calculated one from the Materials Project", "space_group": "P4/ncc", "origin_choice": 2, "cell": {"a": 6.963, "c": 11.342}, "sites": [["Sr", "4c", 0.25, 0.25, 0.0074], ["Sr", "8f", 0.0684, 0.9316, 0.25], ["Ge", "4b", 0.75, 0.25, 0], ["O", "4c", 0.25, 0.25, 0.2443], ["O", "16g", 0.1088, 0.6103, 0.4026]]}}, "values": {"formation_energy_eV_per_atom": -2.791, "energy_above_hull_meV_per_atom": 6, "cohesive_energy_eV_per_atom": 5.4, "band_gap_eV": 3.67, "gap_is_direct": true, "least_direct_gap_eV": 3.67, "density_g_per_cm3": 4.96, "volume_Å3_per_atom": 15.45, "magnetic_order": "none", "dimensions_of_bonding": 3, "is_polar": false, "nearest_neighbours_Å": {"Ge–O": 1.76, "Sr–O": 2.44}, "neighbours": {"Sr1": "6 O (1 at 2.44, 4 at 2.57 and 1 at 3.12 Å) [4 more O at 3.39 Å]", "Sr2": "8 O (6 at 2.47 to 2.62 and 2 at 3.20 Å)", "Ge": "4 O at 1.76 Å [GeO₄ tetrahedron, angles 104 to 113°]", "O1": "6 Sr (1 at 2.44, 4 at 2.60 and 1 at 3.12 Å)", "O2": "1 Ge at 1.76 Å and 4 Sr (3 at 2.47 to 2.62 and 1 at 3.20 Å)"}, "shortest_distances_of_other_pairs_Å": {"Sr–Ge": 3.39, "Sr–Sr": 3.62}, "lowest_mixture_of_other_formulas": [{"formula": "Sr2GeO4", "space_group": "Pna2_1", "share_of_atoms": 0.778, "formation_energy_eV_per_atom": -2.746, "structure_is_from": "the Materials Project"}, {"formula": "SrO", "space_group": "Fm-3m", "share_of_atoms": 0.222, "formation_energy_eV_per_atom": -2.976, "structure_is_from": "the Materials Project"}], "energy_above_that_mixture_meV_per_atom": 6}, "notes_on_the_results": {"notes": ["DFT reaches this structure both by itself and after a learned potential has taken the relaxation's first steps. No distortion of lower symmetry was looked for, except any that an order of spins or orbitals brings, so the crystal may be unstable against one.", "The crystal's relaxation moved far from the starting structure.", "Through its 6 O, Sr1 shares faces with 4 Sr, and corners with 10 Sr (Sr–O–Sr 100 to 180°) and 4 Ge. Through its 8 O, Sr2 shares faces with 7 Sr, edges with 2 Ge, and corners with 6 Sr and 2 Ge. Through its 4 O, Ge shares edges with 4 Sr, and corners with 8 Sr.", "Another structure of this formula, one built by analogy in space group I4/mcm, lies 18 meV per atom above the crystal.", "Not all of this formula's structures in our list were calculated, and another may lie nearer to the crystal in energy than the one that is 18 meV per atom higher.", "No moments survive from a start with parallel spins.", "The band gap is direct, at Γ."]}, "run_times": {"relaxation_and_ground_state": ["The learned potential PET-MAD, first guess at the structure, which DFT may not use (36 atoms): 11 s on 4 vCPUs (Intel Xeon).", "r²SCAN single point, 2 runs (36 atoms, 16 k-points, spin-polarised): 31 s each on 4 vCPUs (AMD EPYC).", "r²SCAN single point (36 atoms, 72 k-points): 11 s on 16 vCPUs (AMD EPYC).", "r²SCAN relaxation, 2 runs (36 atoms): 13 s (16 k-points, 5 steps) and 18 s (18 k-points, 6 steps) on 16 vCPUs (AMD EPYC).", "r²SCAN single point with band energies (36 atoms, 16 k-points, bands at 29 k-points): 12 s on 16 vCPUs (AMD EPYC).", "r²SCAN single point with band energies, 3 runs (36 atoms, 16 k-points): from 20 s (bands at 6 k-points) to 23 s (bands at 7 k-points) on 4 vCPUs (AMD EPYC), summing to 64 s.", "Together these used 24 vCPU-minutes."]}}